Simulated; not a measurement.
{"formula": "Sr2LaTa3O11", "space_group": "Immm", "property": "Seebeck coefficient against doping and temperature", "of": {"carriers": "holes"}, "method": {"name": "Boltzmann equation at a constant relaxation time, on HSE06's bands with spin–orbit coupling, as our own script fitted them to its levels and r²SCAN's", "program": "The DFT code and BoltzTraP2 26.3.1", "known_error": "In our only tests with gaps over 1 eV in r²SCAN, on three oxides and TiCoSb, whose gaps reach 2.2 eV, it fell short of all 14 measured coefficients, typically by a third. Our checks add no k-points between the lines that a note describes, so a value can occasionally be off by several times what they show, above all where many bands cross near an edge, as in a supercell."}, "notes": ["Each mass is that of one parabolic band with as many holes and the same conductivity or Seebeck coefficient.", "The values without an axis are for grains of all orientations side by side.", "While one sign of carrier conducts, the coefficient depends on how the relaxation time changes with energy, and not on its length. The second set of values has scattering in proportion to the density of states, which in doped crystals missed measurements by more, nearly always falling short, and sometimes had the wrong sign.", "Doping only moves the Fermi level in the static crystal's bands, which is crude at 10²¹ per cm³. Phonon drag and polarons are left out, and whether the crystal can be so doped or so heated isn't calculated.", "The remaining notes are on the crystal's structure and ground state.", "In a wide-gap oxide of Ti, V, Nb, Ta, Mo or W, the gap in r²SCAN is typically 0 to 15% below the measured edge of absorption, by our tests."], "caution": "Some of these results are doubtful; see the notes after them.", "values": {"net_doping_per_cm3": [1e+18, 1e+19, 1e+20, 1e+21], "seebeck_coefficient_microvolt_per_K": {"300 K": [628, 430, 238, 78], "600 K": [723, 524, 328, 150], "900 K": [784, 585, 388, 202]}, "seebeck_coefficient_with_scattering_by_density_of_states_microvolt_per_K": {"300 K": [572, 374, 183, 23], "600 K": [660, 462, 265, 90], "900 K": [721, 523, 326, 144]}, "seebeck_coefficient_by_axis_microvolt_per_K": {"a": {"300 K": [622, 424, 233, 152], "600 K": [856, 658, 466, 304], "900 K": [916, 717, 519, 320]}, "b": {"300 K": [632, 435, 243, 91], "600 K": [727, 529, 333, 150], "900 K": [778, 580, 382, 192]}, "c": {"300 K": [621, 423, 229, 45], "600 K": [686, 488, 290, 96], "900 K": [734, 536, 338, 148]}}, "conductivity_over_relaxation_time_1e18_per_ohm_m_s": {"300 K": [0.014, 0.14, 1.4, 11], "600 K": [0.011, 0.1, 1.0, 8.5], "900 K": [0.0083, 0.083, 0.82, 7.3]}, "conductivity_over_relaxation_time_by_axis_1e18_per_ohm_m_s": {"a": {"300 K": [0.0017, 0.017, 0.16, 1.1], "600 K": [0.002, 0.02, 0.2, 2.3], "900 K": [0.003, 0.03, 0.3, 3.4]}, "b": {"300 K": [0.025, 0.25, 2.5, 21], "600 K": [0.02, 0.2, 1.9, 17], "900 K": [0.016, 0.16, 1.5, 14]}, "c": {"300 K": [0.016, 0.15, 1.5, 10], "600 K": [0.0097, 0.097, 0.94, 6.5], "900 K": [0.0062, 0.062, 0.61, 4.7]}}, "fermi_level_below_the_valence_band_top_eV": {"300 K": [-0.13, -0.07, 0.0, 0.1], "600 K": [-0.32, -0.2, -0.07, 0.07], "900 K": [-0.53, -0.35, -0.17, 0.03]}, "conductivity_mass_in_electron_masses": {"300 K": [2.0, 2.0, 2.0, 2.6], "600 K": [2.7, 2.7, 2.7, 3.3], "900 K": [3.4, 3.4, 3.5, 3.9]}, "seebeck_mass_in_electron_masses": {"300 K": [2.8, 2.8, 2.8, 2.7], "600 K": [2.9, 3.0, 3.0, 3.1], "900 K": [3.2, 3.2, 3.2, 3.3]}, "highest_power_factor_over_relaxation_time_1e10_W_per_m_K2_s": {"300 K": 9.4, "600 K": 19, "900 K": 30}, "doping_at_that_power_factor_per_cm3": {"300 K": 3e+20, "600 K": 8e+20, "900 K": 1e+21}, "seebeck_coefficient_at_that_power_factor_microvolt_per_K": {"300 K": 156, "600 K": 163, "900 K": 202}, "gap_of_these_bands_eV": 4.51}, "structure": {"cell": {"a": 3.956, "b": 5.705, "c": 21.598}, "sites": [["Sr", "4i", 0, 0, 0.2962], ["La", "2b", 0, 0.5, 0.5], ["Ta", "2d", 0.5, 0, 0.5], ["Ta", "4i", 0, 0, 0.1356], ["O", "2c", 0.5, 0.5, 0], ["O", "4j", 0.5, 0, 0.1207], ["O", "8l", 0, 0.2366, 0.0596], ["O", "8l", 0, 0.2376, 0.1948]], "relaxed_in": "r²SCAN", "starting_structure": "a calculated one from the Materials Project"}, "ground_state": {"method": "r²SCAN", "program": "dft", "energy_above_hull_meV_per_atom": 24, "magnetic_order": "none"}, "notes_on_the_results": {"notes": ["The bands are r²SCAN's, corrected by a fit to HSE06's own levels at 36 k-points. Near the edges the fit misses a point that is left out of it by about 4 meV, on average.", "The bands have a gap of 4.51 eV, against a gap of 3.51 eV in r²SCAN with spin–orbit coupling. HSE06 places f bands only roughly, so these results would be unreliable if the narrow f bands of La lay near a band edge, which this calculation doesn't tell.", "Within 0.3 eV of their top, the valence bands have maxima at the zone-boundary point k = (0, 0, 1) (one valley), at the zone-boundary point k = (0.5, 0.5, 0) (one valley, 0.18 eV lower), at the zone-boundary point k = (0.5, 0, 0.5) (one valley, 0.20 eV lower), at a point near k = (0.5, 0.11, 0.01) (2 valleys, 0.24 eV lower) and further off at other points. Here k is in the reciprocal axes of the conventional cell. Valleys with a barrier of under 15 meV between them count as one. Where two bands cross, the interpolation can make the crossing look like a valley.", "The sums count the calculated bands' states within 1.2 eV of the band edges, with BoltzTraP2's limit on the Fermi function's argument (fd._FD_XMAX) set to 60. For the second set, our script finds the mean squared velocity at each energy in bins of 0.005 meV, on up to eight randomly shifted k-meshes.", "BoltzTraP2 interpolated the bands from 519 k-points that symmetry leaves distinct, and misses further points near the edges by about 1 meV. The crystal's lattice planes lie up to 10.8 Å apart, so each k-point near a band edge was put on a line of 16 across the zone, at right angles to those planes. As a check, the sums were repeated with lines of half as many, and with a Fourier series that is smoother from one line to the next, each time with other random shifts. That changes the given tables of Seebeck coefficients and conductivities by 1% or less, with a coefficient's size taken as at least 86 μV/K and at most 500.", "The highest power factor is sought among the dopings of 10¹⁷ to 10²¹ per cm³ that give the coefficient the carriers' own sign, and leave the Fermi level within 0.5 eV of the gap. At 900 K it is still rising at one of those limits."]}, "run_times": {"this_property": ["r²SCAN+SOC single point with band energies, 10 runs (17 atoms, 40 k-points): from 12 s (bands at 6 k-points) to 4.4 min (bands at 101 k-points) on 16 vCPUs, summing to 11 min.", "Gaussian-process model of a hybrid's correction to the bands, 3 runs: 1 s each on 4 vCPUs (AMD EPYC), summing to 3 s.", "HSE06+SOC single point with band energies, 2 runs (17 atoms, 15 k-points, light settings): 1.8 min (bands at 12 k-points) and 3.4 min (bands at 18 k-points) on 16 vCPUs (AMD EPYC).", "BoltzTraP2, band interpolation and Boltzmann transport, 3 runs (17 atoms, 15 bands): from 14 s (289 irreducible k-points) to 18 s (519 irreducible k-points) on 4 vCPUs (AMD EPYC), summing to 48 s.", "BoltzTraP2, band interpolation and search for valleys (17 atoms, 15 bands, 121 irreducible k-points): 3 s on 4 vCPUs (AMD EPYC).", "Together these used 4.3 vCPU-hours."]}}